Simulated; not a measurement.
{"formula": "YScIn2", "space_group": "Fm-3m", "property": "orbital make-up of the electronic states", "method": {"name": "r²SCAN, with Löwdin's projections of the states", "program": "our DFT code", "known_error": "In our tests on 61 crystals, our DFT code and VASP agreed within 0.05 eV on a centre and 1 point on a share nine times in ten, but another choice of orbitals often changes a share by 10 to 60% of itself, and typically moves a centre by 0.1 eV, or by 0.3 for an early metal's d and 0.7 for a metal's p."}, "notes": ["Our DFT code projects the states on free atoms' orbitals, made orthogonal by Löwdin's method, and our own script averages over energy, so counts and shares are approximate.", "A shell's centre is the mean energy of the middle 80% of its filled states, over all its element's atoms, and its marks are the means around their 10% and 90% points. Its count includes its share of the bonds, so a formally empty shell has one too.", "Energies are from the Fermi level, and states are counted down to −17 eV. A shell may have gaps between its marks, so its centre is a mean and needn't be a level. Weight in a distant band can pull a mark far out, and the centre too.", "Densities of states are of both spins, and are converged to about 5%, except beside narrow peaks and in dips. Those at the Fermi level are averaged over about 0.1 eV, so beside a steep edge they take in its tail.", "The rest of the states lies in shells that aren't named, such as most elements' outer s, or in no orbital, as between the atoms. Most metals' empty p shells aren't projected on, so their neighbours' counts and shares take in part of that weight.", "The d shells of Y and Sc are wide enough to take in part of the neighbours' states, so their weight in the filled states and at the Fermi level can be too high.", "These states are calculated without spin–orbit coupling, which would split In 5p."], "caution": "The crystal's structure or ground state is in some doubt; see the notes after the results.", "structure": {"cell": {"a": 7.308}, "sites": [["Y", "4a", 0, 0, 0], ["Sc", "4b", 0.5, 0.5, 0.5], ["In", "8c", 0.25, 0.25, 0.25]], "relaxed_in": "r²SCAN", "starting_structure": "a calculated one from the Alexandria database"}, "values": {"filled_shells": {"Y 4d": {"electrons_per_atom": 2.3, "centre_eV": -2.25, "lower_mark_eV": -5.9, "upper_mark_eV": -0.3}, "Sc 3d": {"electrons_per_atom": 1.8, "centre_eV": -1.48, "lower_mark_eV": -4.8, "upper_mark_eV": -0.2}, "In 5s": {"electrons_per_atom": 1.2, "centre_eV": -6.04, "lower_mark_eV": -7.7, "upper_mark_eV": -3.2}, "In 5p": {"electrons_per_atom": 2.3, "centre_eV": -2.5, "lower_mark_eV": -5.8, "upper_mark_eV": -0.8}}, "states_at_the_fermi_level_per_eV_per_atom": 0.38, "mean_states_per_eV_per_atom_in_ranges_from_the_fermi_level": {"−1.5 to 0 eV": 0.53, "−0.3 to 0 eV": 0.52, "0 to 0.3 eV": 0.44, "0 to 1.5 eV": 1.1}, "shares_at_the_fermi_level_percent": {"Sc 3d": 41, "Y 4d": 28, "In 5p": 17, "In 5s": 5, "the rest": 8}, "states_at_the_fermi_level_per_eV_per_atom_of_its_element": {"Y 4d": 0.43, "Sc 3d": 0.63, "In 5s": 0.041, "In 5p": 0.13}}, "ground_state": {"method": "r²SCAN", "program": "our DFT code", "energy_above_hull_meV_per_atom": 48, "magnetic_order": "antiferromagnetic", "kind_of_order_is_decided_in_this_method": false}, "notes_on_the_results": {"notes": ["Within 1.5 eV of the Fermi level the density of states, per eV and atom and averaged over about 0.1 eV, is highest (1.83) at +0.85 eV. It stays above half of that from +0.33 to +1.18 eV. Within 1.5 eV of the Fermi level it is lowest (0.29) at +0.05 eV.", "The remaining notes are on the crystal's structure and ground state.", "Another structure of this formula, one from Alexandria in space group Pmmm, lies 32 meV per atom below the crystal.", "The magnetic order is undecided, since the lowest states are too close to rank with confidence. Only some starts reach its moments, and DFT often gives such a metal moments that the real one lacks, so this one's may not be real."]}, "run_times": {"this_property": ["Our DFT code, r²SCAN single point with density of states (8 atoms, 245 k-points, 1,521-point k-mesh for the density of states, spin-polarised): 18 s on 16 vCPUs (AMD EPYC)."]}}